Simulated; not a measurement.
{"material": "amorphous Ge₃₆As₂₀Se₄₄", "family": "selector and phase-change alloys", "design": {"base": "Se", "second": "As", "second_percent": 20, "third": "Ge", "third_percent": 36, "fourth": null, "fourth_percent": 0}, "nominal_atomic_percent": {"As": 20.0, "Ge": 36.0, "Se": 44.0}, "method": "One cell of this glass, which learned potentials quenched from the melt and DFT then relaxed. One cell's values scatter about the glass's. The melts were cooled under a load, which was chosen to bring six trial glasses near their measured densities. So fast a quench leaves more disorder than a real glass has, and the composition may really crystallise or unmix. VASP then calculated the cells in r²SCAN+rVV10 at one k-point, without spin. A cell counts as relaxed if no force is over 0.15 eV/Å. A learned potential proposes how the ions follow a strain or a field, and directions in which it slides are pinned. That can leave one cell's modulus a fifth too high. The moduli are Voigt's averages, an upper bound. Neighbours are counted within 0.4 Å of the sum of their covalent radii but not across four-membered rings, and their means are over the atoms. The mean bond length averages each kind of bond's median. The formation energy is from the elements' crystals and molecules, whose runs had their own cutoff and k-meshes, with no correction. The electrons' responses are plain r²SCAN's. The spectrum is of independent electrons on a finer mesh, with the empty bands raised by HSE06's shift. Tauc's line is fitted where α is 100,000 to 400,000 per cm. The index is at 1550 nm, from that spectrum alone. The index leaves out the defects' absorption, below the Tauc gap or under 0.25 eV in r²SCAN. A nearly gapless cell's index can be a fifth from the others'.", "check_against_measurements": {"summary": "Against measurements on chalcogenide films and glasses, this method's mean error, and its root-mean-square error in a change, were: density 3% low and 4% (32 cases, and 1 with no value); Young's modulus 14% low and 20% (32 cases); index 7% high and 11% (18 cases); dielectric constant κ 4% high and 24% (8 cases, and 2 with no value); Tauc gap 22% low and 29% (27 cases). Over amorphous materials of all sorts, they were 1% high and 2% for 50 bond lengths, and 1% high and 13% for 53 coordination numbers. Between like materials the Tauc gap did no better than predicting no change. There were too few cases to judge dielectric constant κ. No formation energy or thermal conductivity was compared.", "properties": {"density": {"bar": "met", "least_change_taken_as_resolved": "10%"}, "Young's modulus": {"bar": "missed, with an error in a change of 20%, against a bar of 13% and 44% for predicting no change", "least_change_taken_as_resolved": "22%"}, "refractive index": {"bar": "missed, with an error in a change of 11%, against a bar of 3.5% and 22% for predicting no change", "least_change_taken_as_resolved": "13%"}, "mean bond length": {"bar": "missed, with an error in a change of 2.7% among films, against a bar of 2% and 22% for predicting no change", "least_change_taken_as_resolved": "4%"}, "mean coordination number": {"bar": "missed, with an error in a change of 13% (15% among films), against a bar of 10% and 69% for predicting no change", "least_change_taken_as_resolved": "17%"}}, "failed": {"Tauc gap, between like materials": "an error in a change of 29%, against a bar of 9% and 24% for predicting no change"}}, "atoms_in_the_cell": {"As": 20, "Ge": 36, "Se": 44}, "density_g_per_cm3": 4.559, "youngs_modulus_gpa": 25.718, "mean_coordination": 2.92, "mean_bond_length_angstrom": 2.442, "formation_energy_ev_per_atom": -0.09, "static_dielectric_constant": 14.617, "refractive_index": 3.269, "tauc_gap_ev": 0.922, "bulk_modulus_gpa": 19.431, "shear_modulus_gpa": 10.051, "electronic_dielectric_constant": 9.578, "hse06_gap_between_levels_at_gamma_ev": 0.701, "failures": [], "structure_from_the_learned_potential": {"cubic_cell_side_angstrom": 13.941, "positions_angstrom": {"As": [[12.951, 13.054, 8.624], [11.694, 3.25, 11.801], [9.375, 2.337, 8.716], [13.273, 10.664, 8.999], [3.529, 3.982, 8.466], [0.189, 5.685, 3.59], [12.274, 7.189, 3.636], [10.982, 1.369, 10.344], [0.634, 2.254, 11.242], [5.186, 9.206, 7.452], [9.991, 4.773, 8.679], [2.537, 0.171, 7.973], [1.482, 9.884, 7.988], [4.447, 0.27, 13.941], [1.576, 11.963, 1.835], [1.108, 10.957, 5.799], [7.762, 5.754, 8.344], [8.123, 3.207, 0.371], [10.591, 6.06, 1.926], [9.128, 6.856, 12.092]], "Ge": [[0.125, 1.35, 13.569], [1.543, 0.174, 3.11], [7.213, 6.074, 10.723], [10.199, 2.154, 13.362], [6.373, 13.442, 8.192], [0.622, 13.161, 6.721], [8.375, 11.636, 3.481], [11.221, 5.791, 6.617], [3.526, 4.654, 12.538], [3.348, 3.536, 0.902], [0.934, 0.101, 9.913], [3.832, 4.601, 6.078], [0.317, 10.735, 11.215], [6.123, 11.286, 12.843], [1.335, 6.189, 7.192], [1.813, 2.422, 7.56], [10.71, 5.316, 11.001], [7.182, 9.135, 1.412], [10.546, 10.872, 1.107], [13.308, 3.698, 2.425], [0.772, 12.913, 13.584], [4.003, 12.245, 1.425], [9.021, 13.657, 6.603], [9.976, 4.26, 3.469], [13.149, 8.794, 1.99], [5.863, 3.013, 8.979], [1.607, 6.352, 1.719], [7.336, 3.233, 6.728], [13.75, 7.284, 12.409], [1.271, 2.284, 1.608], [5.93, 11.066, 2.64], [8.578, 8.009, 7.754], [13.691, 4.493, 6.105], [3.414, 11.594, 5.252], [6.23, 9.326, 9.724], [8.655, 5.663, 0.267]], "Se": [[9.178, 5.478, 5.315], [7.982, 9.892, 13.196], [4.973, 1.925, 1.66], [1.58, 8.71, 1.706], [6.535, 3.82, 11.176], [9.468, 12.971, 1.878], [12.66, 6.594, 10.42], [10.521, 1.541, 6.741], [7.091, 8.838, 6.092], [2.093, 3.09, 5.258], [11.893, 0.89, 0.621], [1.541, 8.752, 11.709], [1.091, 5.395, 13.394], [6.812, 0.595, 6.051], [6.756, 6.732, 1.259], [12.095, 8.291, 13.761], [9.77, 11.759, 5.48], [0.032, 8.111, 7.305], [2.398, 5.825, 9.383], [8.587, 9.34, 9.699], [5.803, 4.098, 4.982], [12.784, 11.759, 12.765], [2.1, 12.444, 11.446], [5.311, 0.837, 9.848], [12.007, 4.688, 0.639], [5.534, 11.431, 10.548], [6.698, 13.444, 13.658], [9.229, 0.605, 11.808], [13.731, 0.323, 4.762], [3.683, 13.788, 4.33], [8.169, 2.905, 2.722], [3.163, 6.818, 5.782], [4.122, 10.432, 13.756], [10.825, 8.124, 7.164], [3.681, 5.432, 2.363], [4.445, 9.814, 4.072], [2.987, 2.411, 11.543], [5.36, 7.537, 11.033], [11.755, 2.777, 3.971], [8.589, 12.87, 8.804], [13.543, 2.983, 8.12], [9.143, 9.339, 2.85], [4.71, 11.631, 7.418], [12.492, 10.918, 2.687]]}}, "structure_relaxed_by_dft": {"cubic_cell_side_angstrom": 14.033, "positions_angstrom": {"As": [[13.095, 13.192, 8.627], [11.84, 3.437, 11.946], [9.584, 2.312, 8.81], [13.342, 10.795, 9.003], [3.609, 3.955, 8.539], [0.372, 5.618, 3.666], [12.645, 7.217, 3.827], [11.245, 1.496, 10.459], [0.543, 2.19, 11.308], [5.078, 9.268, 7.432], [10.117, 4.842, 8.751], [2.627, 0.137, 8.048], [1.492, 9.981, 8.022], [4.526, 0.235, 13.908], [1.556, 12.052, 1.752], [1.02, 10.965, 5.801], [7.878, 5.79, 8.397], [8.147, 3.307, 0.342], [10.733, 6.289, 2.149], [9.186, 6.933, 12.187]], "Ge": [[14.032, 1.324, 13.669], [1.547, 0.133, 3.094], [7.336, 6.218, 10.761], [10.27, 2.353, 13.458], [6.544, 13.321, 8.604], [0.714, 13.209, 6.722], [8.264, 11.615, 3.573], [11.358, 5.838, 6.697], [3.435, 4.712, 12.653], [3.28, 3.483, 0.858], [0.981, 0.077, 9.954], [3.923, 4.571, 6.14], [0.225, 10.811, 11.257], [6.196, 11.335, 12.889], [1.372, 6.192, 7.2], [1.875, 2.401, 7.653], [10.774, 5.446, 11.075], [7.171, 9.214, 1.334], [10.598, 10.813, 1.315], [13.397, 3.782, 2.423], [0.668, 12.985, 13.631], [3.997, 12.31, 1.316], [8.989, 13.854, 6.714], [10.099, 4.346, 3.477], [13.307, 8.751, 2.048], [5.987, 3.02, 9.172], [1.724, 6.339, 1.766], [7.375, 3.115, 6.897], [13.792, 7.368, 12.545], [1.186, 2.268, 1.589], [5.876, 11.095, 2.553], [8.595, 8.028, 7.708], [13.799, 4.454, 6.143], [3.36, 11.469, 5.151], [6.249, 9.483, 9.641], [8.725, 5.842, 0.378]], "Se": [[9.304, 5.326, 5.472], [8.118, 10.039, 13.283], [4.959, 1.884, 1.556], [1.65, 8.7, 1.713], [6.567, 4.025, 11.328], [9.599, 12.952, 2.175], [12.744, 6.74, 10.52], [10.618, 1.59, 6.696], [6.927, 8.594, 6.077], [2.174, 3.04, 5.342], [11.855, 0.92, 0.617], [1.474, 8.856, 11.805], [1.061, 5.434, 13.519], [6.801, 0.708, 6.248], [6.562, 6.945, 1.027], [12.155, 8.404, 13.905], [9.155, 11.674, 5.818], [0.077, 8.119, 7.485], [2.413, 5.805, 9.366], [8.585, 9.556, 9.513], [5.925, 4.095, 5.108], [12.763, 11.841, 12.778], [2.036, 12.487, 11.53], [5.493, 0.925, 10.12], [12.081, 4.912, 0.737], [5.613, 11.576, 10.588], [6.789, 13.467, 13.771], [9.356, 0.848, 11.824], [13.86, 0.302, 4.788], [3.654, 13.708, 4.267], [8.298, 2.994, 2.697], [3.234, 6.785, 5.8], [4.165, 10.476, 13.754], [10.834, 8.193, 7.056], [3.787, 5.333, 2.338], [4.341, 9.734, 3.79], [2.879, 2.521, 11.558], [5.442, 7.694, 10.976], [11.859, 2.794, 3.93], [9.033, 13.339, 9.019], [13.716, 3.025, 8.262], [9.007, 9.335, 2.959], [4.908, 11.658, 6.984], [12.583, 10.872, 2.785]]}}, "run_times": ["melt and quench on a learned NEP in LAMMPS, and an anneal on PET-MAD-S 1.6, 6 runs (100 atoms): 1,177 to 1,330 s each on 4 vCPUs (AMD EPYC).", "r²SCAN+rVV10 relaxation in VASP, 6 runs (100 atoms): 606 to 2,487 s each on 16 vCPUs (AMD EPYC, Intel Xeon).", "r²SCAN response to a field in VASP, 4 runs (100 atoms): 1,177 to 3,883 s each on 16 vCPUs (AMD EPYC, Intel Xeon).", "r²SCAN+rVV10 force constants in VASP, 4 runs (100 atoms): 424 to 867 s each on 16 vCPUs (AMD EPYC, Intel Xeon).", "r²SCAN+rVV10 elastic constants in VASP, 6 runs (100 atoms): 800 to 2,831 s each on 16 vCPUs (AMD EPYC, Intel Xeon).", "HSE06 levels in VASP, 4 runs (100 atoms): 157 to 226 s each on 16 vCPUs (AMD EPYC, Intel Xeon).", "r²SCAN optical spectrum in VASP, 4 runs (100 atoms): 407 to 798 s each on 16 vCPUs (AMD EPYC, Intel Xeon)."]}